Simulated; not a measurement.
{"formula": "ZrSi2", "space_group": "Fddd", "property": "surface energy and work function", "of": {"face": "(1 1 1)", "termination": "Si, with Si at 0.99 Å and Zr at 1.37 Å beneath it as cut"}, "method": {"name": "r²SCAN on a slab", "program": "dft", "known_error": "In our r²SCAN tests, work functions were 0.2 eV too low on average and up to 0.7 (37 faces of 16 crystals), and five elements' mean surface energies within 21% of measurement; compounds' are untested."}, "notes": ["The surface stress is rough: in our test on one face of a metal, it went from 0.8 to 1.9 N/m with the mesh and the thickness.", "The cut breaks 23.8 Zr–Si (2.71 to 2.88 Å), 19.9 Si–Si (2.62 to 2.66 Å) and 4.0 Zr–Zr (3.37 Å) bonds per nm², for the two new faces together.", "The slab is bare and stoichiometric. A learned potential (PET-OMat) chose its cut and starting positions, from which r²SCAN relaxed it. A reconstruction may have been missed, and no other thickness was tried."], "caution": "Some of these results are doubtful; see the notes after them.", "structure": {"origin_choice": 2, "cell": {"a": 5.105, "b": 8.697, "c": 8.968}, "sites": [["Zr", "8a", 0.125, 0.125, 0.125], ["Si", "16f", 0.125, 0.4723, 0.125]], "relaxed_in": "r²SCAN", "starting_structure": "a calculated one from the Alexandria database", "slab": {"atoms": 24, "thickness_A": 15.8, "surface_cell": {"a": 5.04, "b": 5.16, "gamma": 104.5}}}, "values": {"surface_energy_J_per_m2": 1.17, "work_function_eV": 4.34, "tensile_surface_stress_averaged_over_directions_N_per_m": 0.0, "outer_atoms_move_out_from_slab_middle_A": {"Si": -0.57}}, "measured": ["Measured on ZrSi2 (Cmcm): work function 3.8 eV (298 K).", "Measured on ZrSi2 (Cmcm): work function 3.9 eV.", "Measured on ZrSi2 (Cmcm): work function 4.1 eV."], "ground_state": {"method": "r²SCAN", "program": "dft", "energy_above_hull_meV_per_atom": 131, "magnetic_order": "none"}, "notes_on_the_results": {"notes": ["Relaxing forms new Si–Si bonds of 2.36 Å in place of severed ones.", "It moves Si atoms by up to 1.4 Å, so the values are of a face that has rearranged, and may no longer end as it was cut.", "The remaining notes are on the crystal's structure and ground state.", "The crystal lies 131 meV per atom above another structure of this formula, a measured one (COD 1532424) in space group Cmcm."]}, "run_times": {"this_property": ["The learned potential PET-OMat, first guess at the structure, which DFT may not use (6 atoms): 7 s on 4 vCPUs (AMD EPYC).", "The learned potential PET-OMat, screening and relaxations of candidate slabs, 3 runs (at most 112 atoms): from 27 s (1 face) to 3.0 min (13 faces) on 16 vCPUs (AMD EPYC), summing to 4.3 min.", "r²SCAN relaxation in a fixed cell, 3 runs (24 atoms, cell with vacuum, 5 steps): from 24 s (64 k-points) to 31 s (56 k-points) on 16 vCPUs (AMD EPYC), summing to 81 s.", "r²SCAN single point, 4 runs: from 16 s (6 atoms, 2,057 k-points) to 33 s (24 atoms, 121 k-points, cell with vacuum) on 16 vCPUs (AMD EPYC), summing to 1.7 min.", "r²SCAN single point, 2 runs (6 atoms, 1,815 k-points): 24 to 31 s each on 4 vCPUs (AMD EPYC).", "Together these used 2.0 vCPU-hours.", "These runs were for 3 cuts of its faces together."]}}